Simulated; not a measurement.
{"formula": "AgAsTeO6", "space_group": "P-31c", "property": "point defect", "of": {"defect": "Ag vacancy"}, "method": {"name": "r²SCAN supercell at one k-point, searched from several starting structures in PBEsol, corrected for its size, and set against HSE06's band edges", "program": "VASP 6.6.1, with our DFT code for the band edges and the permittivity, and pydefect 0.10.1 for the correction"}, "notes": ["Charges from +1 to −1 were calculated, in a supercell of 72 atoms whose images lie 10.0 Å apart. There, at one mean-value k-point, away from Γ, VASP relaxed six defect structures with PBEsol, and then, with r²SCAN, the best at each charge that the defect held. A relaxation stops, often at its first step in the second functional, once it is predicted to gain under 4 meV more in the first or 8 meV in the second, and that gain is counted. One that runs out of steps may have up to 50 meV left. The size correction (after Kumagai and Oba) uses a static permittivity of 6.1 to 10.9 by axis.", "The remaining notes are on the crystal's structure and ground state.", "r²SCAN puts Cu's and Ag's filled d levels too high, so such a compound's gap is typically 0.8 to 1.5 eV too narrow, and can close."], "caution": "Some of these results are doubtful; see the notes after them.", "values": {"host_band_gap_eV": 2.11, "stable_charges": [-1], "further_charges_may_be_stable": true, "transition_levels": [], "formation_energy_with_fermi_level_at_valence_band_top_eV": {"-1": 2.12}, "formation_energy_with_fermi_level_in_mid_gap_eV": 1.07, "growth_for_these_energies": {"chemical_potentials_from_elements_at_0_K_eV": {"Ag": -0.15}, "in_equilibrium_with": ["solid AgAsO₃ from the Materials Project", "solid Ag₃AsO₄ from the Materials Project", "solid As₂Te₃O₁₁ from the Materials Project"]}, "opposite_growth": {"chemical_potentials_from_elements_at_0_K_eV": {"Ag": -0.13}, "in_equilibrium_with": ["solid Ag₃AsO₄ from the Materials Project", "solid As₂Te₃O₁₁ from the Materials Project", "solid TeO₂ from the Materials Project"], "adds_to_formation_energy_eV": 0.02}}, "structure": {"cell": {"a": 5.023, "c": 10.606}, "sites": [["Ag", "2b", 0, 0, 0], ["As", "2c", "1/3", "2/3", 0.25], ["Te", "2d", "2/3", "1/3", 0.25], ["O", "12i", 0.0135, 0.3848, 0.1504]], "relaxed_in": "r²SCAN", "starting_structure": "a calculated one from the Alexandria database"}, "ground_state": {"method": "r²SCAN", "program": "our DFT code", "energy_above_hull_meV_per_atom": 0, "magnetic_order": "none"}, "notes_on_the_results": {"notes": ["Aligned by the mean electrostatic potential, HSE06's valence-band top lies 0.94 eV below r²SCAN's, and its conduction-band bottom 0.41 eV above r²SCAN's, whose gap is 0.76 eV with the supercell's settings. These values leave out spin–orbit coupling, which narrows the ground state's gap by 0.05 eV. Unless it is said below, a deep level stays put while those edges move, so its depth changes by that edge's shift.", "It isn't known whether the defect can turn positive.", "At a charge of −1, its 6 nearest O (at first 2.48 Å away) move by under 0.05 Å on average. At a charge of 0 the defect has the localised hole. 36% of its orbital is on one Ag, with 37% in all on three more Ag, up to 7.3 Å away. The first Ag's 6 bonds to O, of 2.48 Å, shorten by 0.01 Å. Farther out, one O at 3.50 Å moves most, by 0.09 Å.", "By these energies the crystal can't form from O₂ at 1000 K and 1 bar (−1.10 eV for O), so the growth that needs the least of that gas is taken, whether or not it is the best.", "The following capture's numbers are only for information, and aren't settled, since the energy of one of its two charges isn't. At a charge of 0 the defect can capture an electron from the conduction-band bottom, which frees 1.84 eV. The atoms then move, by 1.4 amu^½ Å in mass-weighted distance, and give 0.49 eV to phonons, so the emission peaks at 1.35 eV. Of that relaxation, 0.21 eV is the correction for the cell's size, mostly for the ions' polarisation beyond it. The motion and its forces are only those within the cell. By the forces that set off that motion, the phonons' mean energy is 64 meV, and so the Huang–Rhys factor is 7.7. That makes the band 0.42 eV wide at half its height in the cold, and 0.46 eV at 300 K. The two states' parabolas cross 0.92 eV up, which is the classical barrier to capture without light. Any error in HSE06's gap passes into these energies.", "A hole traps itself beside it by 0.27 eV, and in the perfect crystal by 0.24 eV, so the defect hardly binds it, and the energy and levels at a charge of 0 aren't counted.", "These numbers aren't settled, and are only for information. With the Fermi level at the valence-band top, the formation energy came out at 1.85 eV at a charge of 0. A localised carrier's energy is from an orbital of the distorted cell without it, and moves with its band edge from r²SCAN to HSE06. Counted from the valence-band top, the runs put the level (0/−1) at 0.27 eV."], "on_the_method": {"known_error": "This sort of defect wasn't checked systematically, but donors' levels deeper than 0.1 eV were 0.4 eV from measured ones on average, and anion vacancies' 0.6 eV; formation energies were 0.5 eV off for Schottky and Frenkel pairs, nearly all in halides, and a like calculation of neutral oxygen vacancies was 0.8 eV off."}}, "run_times": {"this_property": ["Our DFT code, r²SCAN single point (18 atoms, 48 k-points): 11 s on 4 vCPUs (Intel Xeon).", "Our DFT code, HSE06 single point with band energies (18 atoms, 75 k-points, bands at 3 k-points): 97 s on 16 vCPUs (Intel Xeon).", "Our DFT code, r²SCAN single point with band energies (18 atoms, 108 k-points, bands at 4 k-points): 17 s on 4 vCPUs (Intel Xeon).", "Our DFT code, r²SCAN DFPT Γ-point phonons, permittivity and Born charges with their ground state (18 atoms, 108 k-points, further k-points of its own for the field's response): 1.8 min on 16 vCPUs (Intel Xeon).", "pydefect, finite-size charge corrections, 8 runs: 2 to 3 s each on 4 vCPUs, summing to 20 s.", "Its runs, timed or not, include those on the perfect crystal, and any on an element, but not those behind its hull of competing phases."]}}